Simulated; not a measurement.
{"formula": "Sr2Ag3Al5", "space_group": "Ibam", "property": "plasma frequency and Fermi velocity", "method": {"name": "r²SCAN", "program": "The DFT code and BoltzTraP2 26.3.1", "known_error": "In our tests on 28 metals, its plasma frequencies missed the measured ones by 13% in the median and were mostly too high, most of all in the magnets Fe and FeSn, at 1.7 and 2.6 times the measured."}, "notes": ["BoltzTraP2 interpolated the bands from 1491 irreducible k-points. The sums over the Fermi surface are at 300 K, without spin–orbit coupling. The plasma frequency is Drude's, unscreened. All electrons are taken to have one mean free path λ, which isn't calculated. Correlations that make electrons heavier are left out."], "values": {"plasma_frequency_eV": 4.14, "rms_fermi_velocity_1e5_m_per_s": 5.73, "resistivity_times_mean_free_path_1e-16_ohm_m2": 17.7, "lowest_plasma_frequency_eV": 4.09, "highest_plasma_frequency_eV": 4.17, "resistivity_times_mean_free_path_along_best_axis_1e-16_ohm_m2": 16.6, "resistivity_times_mean_free_path_along_worst_axis_1e-16_ohm_m2": 18.9}, "structure": {"cell": {"a": 11.252, "b": 12.477, "c": 6.248}, "sites": [["Sr", "8j", 0.2463, 0.1269, 0], ["Ag", "4a", 0, 0, 0.25], ["Ag", "8j", 0.1378, 0.3791, 0], ["Al", "4b", 0.5, 0, 0.25], ["Al", "8g", 0, 0.2591, 0.25], ["Al", "8j", 0.127, 0.8729, 0]], "relaxed_in": "r²SCAN", "starting_structure": "a calculated one from the Alexandria database"}, "ground_state": {"method": "r²SCAN", "program": "dft", "energy_above_hull_meV_per_atom": 24, "magnetic_order": "none"}, "notes_on_the_results": {"notes": ["The plasma frequency is 4.17 eV along c, 4.15 along b and 4.09 along a, with a root mean square of 4.14. On their own k-mesh, these sums have 0.44 states per eV and atom at the Fermi level.", "The resistivity times λ is 16.6 × 10⁻¹⁶ Ω m² along c, 17.8 along b and 18.9 along a, with a harmonic mean of 17.7."]}, "run_times": {"this_property": ["r²SCAN single point with band energies, 10 runs (20 atoms, 144 k-points): from 16 s (bands at 37 k-points) to 79 s (bands at 746 k-points) on 16 vCPUs (AMD EPYC), summing to 8.8 min.", "BoltzTraP2, band interpolation and Boltzmann transport, 5 runs (20 atoms): from 3 s (9 bands, 37 irreducible k-points) to 13 s (10 bands, 1,491 irreducible k-points) on 4 vCPUs (AMD EPYC), summing to 33 s.", "Together these used 2.4 vCPU-hours."]}}